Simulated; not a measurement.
{"formula": "Mg5Ga2", "space_group": "Ibam", "property": "orbital make-up of the electronic states", "method": {"name": "r²SCAN, with Löwdin's projections of the states", "program": "our DFT code", "known_error": "In our tests on 61 crystals, our DFT code and VASP agreed within 0.05 eV on a centre and 1 point on a share nine times in ten, but another choice of orbitals often changes a share by 10 to 60% of itself, and typically moves a centre by 0.1 eV, or by 0.3 for an early metal's d and 0.7 for a metal's p."}, "notes": ["Our DFT code projects the states on free atoms' orbitals, made orthogonal by Löwdin's method, and our own script averages over energy, so counts and shares are approximate.", "A shell's centre is the mean energy of the middle 80% of its filled states, over all its element's atoms, and its marks are the means around their 10% and 90% points. Its count includes its share of the bonds, so a formally empty shell has one too.", "Energies are from the Fermi level, and states are counted down to −17 eV. A shell may have gaps between its marks, so its centre is a mean and needn't be a level. Weight in a distant band can pull a mark far out, and the centre too.", "Densities of states are of both spins, and are converged to about 5%, except beside narrow peaks and in dips. Those at the Fermi level are averaged over about 0.1 eV, so beside a steep edge they take in its tail."], "caution": "Some of these results are doubtful; see the notes after them.", "values": {"filled_shells": {"Ga 4s": {"electrons_per_atom": 1.7, "centre_eV": -6.44, "lower_mark_eV": -8.1, "upper_mark_eV": -2.6}, "Ga 4p": {"electrons_per_atom": 3.9, "centre_eV": -2.39, "lower_mark_eV": -4.7, "upper_mark_eV": -0.5}}, "states_at_the_fermi_level_per_eV_per_atom": 0.35, "mean_states_per_eV_per_atom_in_ranges_from_the_fermi_level": {"−1.5 to 0 eV": 0.36, "−0.3 to 0 eV": 0.33, "0 to 0.3 eV": 0.3, "0 to 1.5 eV": 0.31}, "shares_at_the_fermi_level_percent": {"Ga 4p": 56, "Ga 4s": 3, "the rest": 40}, "states_at_the_fermi_level_per_eV_per_atom_of_its_element": {"Ga 4s": 0.041, "Ga 4p": 0.68}}, "structure": {"cell": {"a": 6.926, "b": 13.586, "c": 5.996}, "sites": [["Mg", "4a", 0, 0, 0.25], ["Mg", "8g", 0, 0.2324, 0.25], ["Mg", "8j", 0.1547, 0.416, 0], ["Ga", "8j", 0.2363, 0.6222, 0]], "relaxed_in": "r²SCAN", "starting_structure": "a measured one from the Crystallography Open Database"}, "ground_state": {"method": "r²SCAN", "program": "our DFT code", "energy_above_hull_meV_per_atom": 0, "magnetic_order": "none"}, "notes_on_the_results": {"notes": ["Within 1.5 eV of the Fermi level the density of states, per eV and atom and averaged over about 0.1 eV, is highest (0.40) at the lower end of that range. Within 1.5 eV of the Fermi level it is lowest (0.23) at +0.35 eV.", "The rest of the states lies in shells that aren't named, such as most elements' outer s, or in no orbital, as between the atoms. At the Fermi level it is so large that the named shells are a poor description. Most metals' empty p shells aren't projected on, so their neighbours' counts and shares take in part of that weight."]}, "run_times": {"this_property": ["Our DFT code, r²SCAN single point with density of states (14 atoms, 7×7×7 k-mesh, 12×12×12 k-mesh for the density of states): 36 s on 16 vCPUs (AMD EPYC)."]}}